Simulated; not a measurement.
{"formula": "YInBi2", "space_group": "P4/mmm", "property": "electric field gradients and quadrupole couplings", "method": {"name": "r²SCAN+rVV10", "program": "dft", "known_error": "In our tests on 74 crystals, 83 quadrupole couplings of various elements lay typically 10% from the measured ones, and within 25% four times in five, though small ones can be far off."}, "notes": ["The gradients are for atoms at rest. Vzz is the tensor's principal value of largest size. A coupling is the size of eQVzz/h, for the isotope's tabulated quadrupole moment Q (Stone, IAEA, INDC(NDS)-0833, 2021, and for Bi arXiv:2503.19488). The gradients are calculated with harder PAW data than usual, which can change the gradients at elements other than Bi by about a tenth.", "Spin–orbit coupling is left out, which can move the gradients at and beside In and Bi. In our tests it moved some heavy elements' by next to nothing, and Bi's in Bi₂Se₃ by over half."], "caution": "Some of these results are doubtful; see the notes after them.", "values": {"sites": {"Y": {"Vzz_1e21_V_per_m2": -1.73, "asymmetry": 0.0}, "In": {"Vzz_1e21_V_per_m2": 3.42, "asymmetry": 0.0, "isotope": "115In", "quadrupole_coupling_size_MHz": 63.9, "highest_NQR_line_MHz": 10.6}, "Bi": {"Vzz_1e21_V_per_m2": 74.4, "asymmetry": 0.25, "Vzz_axis": "at right angles to c", "isotope": "209Bi", "quadrupole_coupling_size_MHz": 759, "highest_NQR_line_MHz": 126}}}, "structure": {"cell": {"a": 5.145, "c": 4.212}, "sites": [["Y", "1a", 0, 0, 0], ["In", "1c", 0.5, 0.5, 0], ["Bi", "2e", 0, 0.5, 0.5]], "relaxed_in": "r²SCAN+rVV10", "starting_structure": "a calculated one from the Alexandria database"}, "ground_state": {"method": "r²SCAN+rVV10", "program": "dft", "energy_above_hull_meV_per_atom": 150, "magnetic_order": "none"}, "notes_on_the_results": {"notes": ["By Löwdin's projections, Bi's p orbital along the axis of Vzz holds 0.90 electrons, and the two across it 1.20 each on average. These counts move charge from anions to cations, so they compare only between sites with like neighbours, and to about 0.03 electron. In our tests such counts followed large changes of a gradient, but not always those of about 10%.", "At Y and In, a coarser mesh of k-points may change the gradient by up to a quarter, or by 0.04 × 10²¹ V/m² where it is small."]}, "run_times": {"this_property": ["r²SCAN+rVV10 single point with electric field gradients, 2 runs (4 atoms, 800 eV cutoff): 19 s (3,388 k-points) and 42 s (8,712 k-points) on 16 vCPUs (Intel Xeon).", "r²SCAN+rVV10 single point (4 atoms, 1,936 k-points): 24 s on 4 vCPUs (Intel Xeon).", "Together these used 18 vCPU-minutes."]}}